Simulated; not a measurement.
{"material": "A free film of polar orthorhombic (Pca2₁) HfO2 with (001) faces, 6 layers of cations thick, at its crystal's own lattice, with 2 × (O replaced by 2 F) on each face of the cell", "series": ["A free film of polar orthorhombic (Pca2₁) HfO2 with (001) faces, 6 layers of cations thick, at its crystal's own lattice, with both faces ended alike. What changes is the ending.", "A free film of HfO2 with faces that come from the fluorite cube's {100}, 6 layers of cations thick, at its crystal's own lattice, with 2 × (O replaced by 2 F) on each face of the cell. What changes is the phase and its face.", "A free film of polar orthorhombic (Pca2₁) HfO2 with (001) faces, 6 layers of cations thick, at its crystal's own lattice, with n × (O replaced by 2 F) on each face of the cell. What changes is the number n.", "A free film of a compound in the phase polar orthorhombic (Pca2₁) with (001) faces, 6 layers of cations thick, at its crystal's own lattice, with 2 × (O replaced by 2 F) on each face of the cell. What changes is the compound.", "A free film of polar orthorhombic (Pca2₁) HfO2 with (001) faces, at its crystal's own lattice, with 2 × (O replaced by 2 F) on each face of the cell. What changes is the thickness."], "method": "Plane-wave PAW DFT in VASP 6.6.1, with static nuclei and a 600 eV cutoff, on a neutral periodic film of Hf12O20F8 with 14 Å of vacuum and a dipole correction. It was cut from the crystal's r²SCAN+rVV10 structure (indexed on a cell of 5.225, 5.015 and 5.038 Å at 90.0°, 90.0° and 90.0°), with a face of 5.015 × 5.225 Å at 90.0°. Energies are on a 2×2 k-mesh that is shifted off Γ. Levels are on a 2×2 one with Γ, which can miss a band's edge, and so are HSE06's energies, as differences from r²SCAN+rVV10's. One-shot HSE06 is HSE06's energy and levels on r²SCAN+rVV10's orbitals, without self-consistency. There is no vibrational energy, substrate or electrode. The learned potential PET-MAD, with an electrostatic term of ours, relaxed 1136 arrangements of a face on 1 cut of the crystal, with the inside held, and then 58 whole films. With its steps, r²SCAN+rVV10 relaxed 2 structures, and this is the lowest. The others ended +0.00 eV from it. One that only DFT keeps may have little or no barrier against leaving its phase. No larger cell was searched, and no other phase unless the film fell into it. Every atom was free, with no symmetry. The other functionals' values are single points on that structure and on its crystal's. By our own marks, a film keeps its phase if at most a twentieth of its middle layers' bonds break, as few are new, and as vectors they lie within 0.35 Å of the crystal's on average. A bond that moves by over 1.2 Å counts as broken.", "known_errors": ["We have no measured energy for this sort of ending.", "The crystals' ionisation energies in HSE06, one-shot or self-consistent, against 9 from photoemission on oxides and GaN: 7% off on average (our mark is 10%), and 3 are too large in size; the changes between them are 71% off (mark 50%), and 24 of 27 go the right way. This missed our marks.", "A search with twice the effort, from another seed, found a lower form, by over 0.02 J/m², in 3 of 34 films with an ending or moved ions that keep their phase. The largest gain was 0.09 J/m², or 8% of their mean surface energy.", "The records give the forms so found, but a film with no such start may have missed as much.", "In PBEsol, Quantum ESPRESSO's energies for each area differ from VASP's by 1.1% on average, in 82 of our bare films.", "On average over the 348 of our bare HfO2 films that had both, one-shot HSE06 differs from self-consistent HSE06 by 0.3% in the energy for each area, +0.05 eV (+0.6%) in the ionisation energy and +0.13 eV (+2.5%) in the gap.", "Another code, our DFT code, with its own PAW files, puts the polar, antipolar and tetragonal crystals' r²SCAN+rVV10 energies over the monoclinic's within 2.1 meV per cation of VASP's, and within 3.5%."], "doubts": ["Some of these results are doubtful; see the notes after them."], "thickness_at_the_crystal's_density_nm": 1.51, "r²SCAN+rVV10_phase": "Of the 42 bonds that its middle has as cut, it has broken 4, and it has made 4 new. As vectors they lie 0.62 Å from the crystal's. The coordination there is 6.8. So it has left its phase, as it was cut. Of the compound's crystals that we calculated, each turned and strained to fit, the nearest to its middle is monoclinic (P2₁/c), with the atoms a root-mean-square 0.06 Å off, and the next is antipolar orthorhombic (Pbca), at 0.38 Å.", "energies": {"about": "The film's energy over that of its crystal and the gases, for the area of its two faces, so it's their mean. The cell takes up 8 HF and gives off 4 H2O, as free molecules at 0 K.", "excess_energy_J_per_m2": {"r²SCAN+rVV10": -1.432, "r²SCAN": -1.622, "PBEsol": -1.383, "LDA": -1.592, "one-shot HSE06": -1.532, "HSE06": -1.538}, "the_compound's_usual_phase": "monoclinic (P2₁/c)", "the_film's_energy_over_that_phase's_crystal_and_the_gases_meV_per_cation": {"r²SCAN+rVV10": -345.5, "r²SCAN": -380.4, "PBEsol": -317.0, "LDA": -385.4, "one-shot HSE06": -345.6, "HSE06": -346.9}, "its_own_crystal's_part_of_that_meV_per_cation": {"r²SCAN+rVV10": 44.8, "r²SCAN": 61.7, "PBEsol": 60.0, "LDA": 48.6, "one-shot HSE06": 71.9, "HSE06": 72.4}, "coverage": "7.63 × (O replaced by 2 F) per nm²", "energy_of_the_change_from_the_bare_film_eV": {"for": "each (O replaced by 2 F)", "r²SCAN+rVV10": -2.717, "r²SCAN": -2.61, "PBEsol": -2.356, "LDA": -2.783, "one-shot HSE06": -2.383, "HSE06": -2.383, "methods_agree_on_the_sign": "yes"}}, "r²SCAN+rVV10_stress": {"about": "The film's stress beyond its crystal's, as the mean of its two faces. It's positive where a face would shrink, and x is along the cell's first axis.", "excess_stress_N_per_m": {"xx": -6.75, "yy": -6.03, "xy": 0.02}}, "r²SCAN+rVV10_polarisation": {"the_crystal's_bound_charge_by_formal_charges": "0.91 e on each face of the cell (56 μC/cm²), positive on the bottom"}, "levels_eV": {"the_top's_vacuum_over_the_bottom's": {"r²SCAN+rVV10": 0.0, "r²SCAN": 0.0, "PBEsol": 0.0, "LDA": 0.0, "HSE06": 0.0}, "about_the_edges": "Against the vacuum beside each face. The film's own edges are its last filled and first empty levels, wherever in the film they lie.", "the_film's_own_edges": {"r²SCAN+rVV10": {"top": {"ionisation_energy": 7.75, "electron_affinity": 3.05}, "bottom": {"ionisation_energy": 7.75, "electron_affinity": 3.05}, "gap": 4.7}, "one-shot HSE06": {"top": {"ionisation_energy": 8.49, "electron_affinity": 2.57}, "bottom": {"ionisation_energy": 8.49, "electron_affinity": 2.57}, "gap": 5.91}, "HSE06": {"top": {"ionisation_energy": 8.54, "electron_affinity": 2.72}, "bottom": {"ionisation_energy": 8.53, "electron_affinity": 2.72}, "gap": 5.82}}}, "r²SCAN+rVV10_structure": {"about": "Coordinations are Hoppe's effective ones, with their weighted bond lengths. An anion's charge is Bader's, with its hydrogens'. A face's anions are those down to 1.2 Å under its outer layer of cations.", "space_group_within_0.05_A": "P2_1/c", "its_cut_leaves_two_like_faces": false, "the_crystal": {"coordination": 6.8, "bond_A": 2.131, "bader_charge_e": 2.66, "anions": ["4 O on 3 cations at 2.10 Å, -1.32 e", "4 O on 4 cations at 2.17 Å, -1.34 e"]}, "layers_of_cations_from_the_top": {"coordination": [6.9, 6.8, 6.8, 6.8, 6.8, 6.9], "bond_A": [2.076, 2.111, 2.109, 2.109, 2.111, 2.076], "bader_charge_e": [2.75, 2.65, 2.65, 2.65, 2.65, 2.75]}, "spacings_between_them_A": [2.811, 2.307, 2.821, 2.307, 2.811], "their_changes_from_the_crystal's_percent": [11.6, -8.4, 12.0, -8.4, 11.6], "each_face's_anions_and_any_foreign_ones_inside": {"top": ["4 F on 2 cations at 2.10 Å, -0.74 e", "2 O on 3 cations at 2.06 Å, -1.28 e"], "bottom": ["4 F on 2 cations at 2.10 Å, -0.74 e", "2 O on 3 cations at 2.06 Å, -1.28 e"]}, "cell_A": [[5.015, 0.0, 0.0], [0.0, 5.225, 0.0], [0.0, 0.0, 29.5]], "fractional_positions": {"F": "0.0470 0.4679 0.7631; 0.9539 0.9679 0.7631; 0.4683 0.0514 0.7448; 0.5327 0.5514 0.7448; 0.9681 0.9585 0.2552; 0.0329 0.4586 0.2552; 0.4538 0.0424 0.2369; 0.5472 0.5424 0.2369", "Hf": "0.7915 0.2609 0.7213; 0.2094 0.7609 0.7213; 0.7118 0.5850 0.6260; 0.2892 0.0850 0.6260; 0.7901 0.0949 0.5478; 0.2109 0.5949 0.5478; 0.2901 0.9153 0.4522; 0.7109 0.4153 0.4522; 0.2118 0.4252 0.3740; 0.7892 0.9251 0.3740; 0.2915 0.7493 0.2787; 0.7095 0.2493 0.2787", "O": "0.0551 0.0661 0.6833; 0.9460 0.5660 0.6833; 0.5653 0.2721 0.6633; 0.4355 0.7720 0.6633; 0.9955 0.8279 0.5952; 0.0054 0.3279 0.5952; 0.4959 0.3522 0.5785; 0.5051 0.8522 0.5785; 0.0779 0.9191 0.5115; 0.9232 0.4190 0.5115; 0.5777 0.0912 0.4885; 0.4230 0.5911 0.4885; 0.0051 0.1581 0.4215; 0.9958 0.6581 0.4215; 0.4956 0.1823 0.4048; 0.5054 0.6823 0.4048; 0.0653 0.7380 0.3367; 0.9358 0.2379 0.3367; 0.5549 0.9443 0.3167; 0.4461 0.4442 0.3167"}}, "notes_on_the_results": {"doubts": ["This film has left the phase that it was cut from, so its values are those of what it became, and its energy for each area isn't that phase's surface energy. ", "The bare film leaves this phase, so the energy of the change from it includes that, and is only rough. "]}, "run_times": ["a crystal's r²SCAN+rVV10 relaxation in VASP, with steps from PET-MAD, 6 runs (12 atoms): 264 to 519 s each on 8 vCPUs (AMD EPYC).", "a search of the faces with the learned potential PET-MAD, 5 runs (36 to 40 atoms): 219 to 597 s each on 16 vCPUs (AMD EPYC, Intel Xeon).", "a film's r²SCAN+rVV10 relaxation in VASP, with steps from PET-MAD, 15 runs (36 to 40 atoms): 441 to 2,366 s each on 16 vCPUs (AMD EPYC, Intel Xeon).", "relaxations with the learned potential PET-MAD, 2 runs (36 to 40 atoms): 33 to 85 s each on 8 vCPUs (Intel Xeon).", "a film's single points in VASP, in r²SCAN+rVV10, r²SCAN, PBEsol and the LDA, with Bader's charges by critic2, 2 runs (36 to 40 atoms): 592 to 646 s each on 16 vCPUs (AMD EPYC).", "a film's one-shot HSE06 single point in VASP, after one in r²SCAN+rVV10, 2 runs (36 to 40 atoms): 302 to 476 s each on 16 vCPUs (AMD EPYC).", "a film's HSE06 single point in VASP, after one in r²SCAN+rVV10, 2 runs (36 to 40 atoms): 1,267 to 2,214 s each on 32 vCPUs (AMD EPYC).", "a crystal's single points in VASP, in r²SCAN+rVV10, r²SCAN, PBEsol and the LDA, with Bader's charges by critic2, 2 runs (12 atoms): 144 to 257 s each on 8 vCPUs (AMD EPYC).", "a crystal's one-shot HSE06 single point in VASP, after one in r²SCAN+rVV10, 3 runs (12 atoms): 109 to 135 s each on 8 vCPUs (AMD EPYC).", "a crystal's HSE06 single point in VASP, after one in r²SCAN+rVV10 (12 atoms): 427 s on 16 vCPUs (AMD EPYC).", "a crystal's HSE06 single point in VASP, after one in r²SCAN+rVV10, 2 runs (12 atoms): 583 to 599 s each on 32 vCPUs (AMD EPYC).", "a crystal's r²SCAN+rVV10 relaxation in VASP, with steps from PET-MAD, 3 runs (12 to 24 atoms): 415 to 482 s each on 16 vCPUs (AMD EPYC).", "a crystal's single points in VASP, in r²SCAN+rVV10, r²SCAN, PBEsol and the LDA, with Bader's charges by critic2 (12 atoms): 176 s on 16 vCPUs (AMD EPYC).", "a film's relaxation in VASP, with steps from PET-MAD, with no result: 3,354 s on 16 vCPUs (Intel Xeon).", "a molecule's r²SCAN+rVV10 relaxation in VASP, and its single points in the other functionals, 2 runs (2 to 3 atoms): 457 to 496 s each on 16 vCPUs (AMD EPYC)."]}